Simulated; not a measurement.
{"series": "Pt in the voids of amorphous equal alloys of Zr", "what_changes": "the other metal", "about": "These values are gathered from the members' own records, and the series may have further members that aren't given here. A pair of members is compared in the methods that have both. The methods disagree on it if two put it in opposite orders, each by more than any stated margin, and it's otherwise too close to tell if one is within that margin. Signs are counted likewise. A percentage is null where the mean size is within the margin. Agreement between methods doesn't show that they're right.", "quantities": [{"quantity": "the mean solution energy of an extra atom that was put into a void, against its element, in eV", "methods_and_checks": ["Plane-wave PAW DFT, on paths that a learned potential proposed, in cells of 100 to 120 atoms that learned potentials quenched. The other methods are single points on them, and PBEsol's and RPBE's are scaled to their own volumes. This missed its check. In 16 scored cases in glasses of metals alone, the main method's mean barrier was on average 48% from the measured activation energy of diffusion (Hahn et al., 1987; Dörner and Mehrer, 1991; Sharma et al., 1994; Faupel et al., 2003; Rigoni et al., 2024), and too low in all, where our mark was 20%. So these single hops' barriers and rates shouldn't be taken for those of long-range diffusion. Changes between guests in one glass were off by a mean of 0.18 eV, or 65% of their measured size, and 8 of the 8 over 0.3 eV had the right sign. Ag's mean barrier in CuZr was 32% over a doubtful measurement that we had set aside beforehand. No solution energy was checked. Sites differ, so in nitrides and carbides a case's mean solution energy has a standard error of about 0.24 eV (34% of its typical size), and its mean barrier one of 0.23 eV (18%). In other hosts those are 0.16 eV (26%) and 0.18 eV (16%)."], "members": [{"member": "amorphous Co₅₀Zr₅₀"}, {"member": "amorphous Ni₅₀Zr₅₀", "note": "In 5 of 6 places it took a host atom's site.", "r²SCAN": -1.63, "PBEsol": -1.49, "RPBE": -1.46}, {"member": "amorphous Cu₅₀Zr₅₀", "note": "In 2 of 6 places it took a host atom's site. Its record has doubts on 1 of 6 places.", "r²SCAN": -1.91, "PBEsol": -1.65, "RPBE": -1.73}, {"member": "amorphous Ru₅₀Zr₅₀", "note": "In 1 of 6 places it took a host atom's site.", "r²SCAN": -1.54, "PBEsol": -1.48, "RPBE": -1.42}]}, {"quantity": "the mean barrier of the lowest single hop that was found from where it came to rest, in eV", "methods_and_checks": ["Plane-wave PAW DFT, on paths that a learned potential proposed, in cells of 100 to 120 atoms that learned potentials quenched. The other methods are single points on them, and PBEsol's and RPBE's are scaled to their own volumes. This missed its check. In 16 scored cases in glasses of metals alone, the main method's mean barrier was on average 48% from the measured activation energy of diffusion (Hahn et al., 1987; Dörner and Mehrer, 1991; Sharma et al., 1994; Faupel et al., 2003; Rigoni et al., 2024), and too low in all, where our mark was 20%. So these single hops' barriers and rates shouldn't be taken for those of long-range diffusion. Changes between guests in one glass were off by a mean of 0.18 eV, or 65% of their measured size, and 8 of the 8 over 0.3 eV had the right sign. Ag's mean barrier in CuZr was 32% over a doubtful measurement that we had set aside beforehand. No solution energy was checked. Sites differ, so in nitrides and carbides a case's mean solution energy has a standard error of about 0.24 eV (34% of its typical size), and its mean barrier one of 0.23 eV (18%). In other hosts those are 0.16 eV (26%) and 0.18 eV (16%)."], "members": [{"member": "amorphous Co₅₀Zr₅₀"}, {"member": "amorphous Ni₅₀Zr₅₀", "note": "In 5 of 6 places it took a host atom's site.", "r²SCAN": 1.04, "PBEsol": 1.14, "RPBE": 1.01}, {"member": "amorphous Cu₅₀Zr₅₀", "note": "In 2 of 6 places it took a host atom's site. Its record has doubts on 1 of 6 places.", "r²SCAN": 0.96, "PBEsol": 0.9, "RPBE": 0.83}, {"member": "amorphous Ru₅₀Zr₅₀", "note": "In 1 of 6 places it took a host atom's site.", "r²SCAN": 1.13, "PBEsol": 1.11, "RPBE": 1.02}]}, {"quantity": "the mean energy at that hop's top, against the guest's element, in eV", "methods_and_checks": ["Plane-wave PAW DFT, on paths that a learned potential proposed, in cells of 100 to 120 atoms that learned potentials quenched. The other methods are single points on them, and PBEsol's and RPBE's are scaled to their own volumes. This missed its check. In 16 scored cases in glasses of metals alone, the main method's mean barrier was on average 48% from the measured activation energy of diffusion (Hahn et al., 1987; Dörner and Mehrer, 1991; Sharma et al., 1994; Faupel et al., 2003; Rigoni et al., 2024), and too low in all, where our mark was 20%. So these single hops' barriers and rates shouldn't be taken for those of long-range diffusion. Changes between guests in one glass were off by a mean of 0.18 eV, or 65% of their measured size, and 8 of the 8 over 0.3 eV had the right sign. Ag's mean barrier in CuZr was 32% over a doubtful measurement that we had set aside beforehand. No solution energy was checked. Sites differ, so in nitrides and carbides a case's mean solution energy has a standard error of about 0.24 eV (34% of its typical size), and its mean barrier one of 0.23 eV (18%). In other hosts those are 0.16 eV (26%) and 0.18 eV (16%)."], "members": [{"member": "amorphous Co₅₀Zr₅₀"}, {"member": "amorphous Ni₅₀Zr₅₀", "note": "In 5 of 6 places it took a host atom's site.", "r²SCAN": -0.59, "PBEsol": -0.35, "RPBE": -0.45}, {"member": "amorphous Cu₅₀Zr₅₀", "note": "In 2 of 6 places it took a host atom's site. Its record has doubts on 1 of 6 places.", "r²SCAN": -0.95, "PBEsol": -0.75, "RPBE": -0.9}, {"member": "amorphous Ru₅₀Zr₅₀", "note": "In 1 of 6 places it took a host atom's site.", "r²SCAN": -0.41, "PBEsol": -0.38, "RPBE": -0.4}]}]}